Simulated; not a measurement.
{"formula": "CsHgF5", "space_group": "Imma", "property": "electric field gradients and quadrupole couplings", "method": {"name": "r²SCAN", "program": "dft", "known_error": "These runs use the DFT code's usual PAW data, as the ground state did."}, "notes": ["The gradients are for atoms at rest. Vzz is the tensor's principal value of largest size. A coupling is the size of eQVzz/h, for the isotope's tabulated quadrupole moment Q (Stone, IAEA, INDC(NDS)-0833, 2021). A site's number counts its element's sites in the structure's order.", "Spin–orbit coupling is left out, which can move the gradients at and beside Hg. In our tests it moved some heavy elements' by next to nothing, and Bi's in Bi₂Se₃ by over half.", "We haven't compared a gradient at Hg with measurement, so the known error doesn't cover it.", "The gradients are those of the magnetic state, whose order, uneven filling of the orbitals or slight distortion can give a site a gradient or an asymmetry that the structure's symmetry forbids. Where it makes a site's atoms differ, the largest is given. An NQR line leaves out the hyperfine field of that order, which would split it.", "The remaining notes are on the crystal's structure and ground state.", "Without a U, r²SCAN can turn an insulating oxide or halide with moments into a metal.", "r²SCAN can give a metal moments that are too large, or that the real one lacks, and can choose the wrong order."], "caution": "Some of these results are doubtful; see the notes after them.", "values": {"sites": {"Cs": {"Vzz_1e21_V_per_m2": 3.58, "asymmetry": 0.82, "isotope": "133Cs", "quadrupole_coupling_size_MHz": 0.297, "highest_NQR_line_MHz": 0.059}, "Hg": {"Vzz_1e21_V_per_m2": -28.5, "asymmetry": 0.05, "Vzz_axis": "at 88° to its shortest bond (to F)", "isotope": "201Hg", "quadrupole_coupling_size_MHz": 267, "highest_NQR_line_MHz": 134}, "F1": {"Vzz_1e21_V_per_m2": 9.78, "asymmetry": 0.07}, "F2": {"Vzz_1e21_V_per_m2": 28.0, "asymmetry": 0.05}, "F3": {"Vzz_1e21_V_per_m2": 28.7, "asymmetry": 0.04}}}, "structure": {"cell": {"a": 7.975, "b": 9.08, "c": 8.011}, "sites": [["Cs", "4e", 0, 0.25, 0.4535], ["Hg", "4a", 0, 0, 0], ["F", "4e", 0, 0.25, 0.0834], ["F", "8f", 0.2441, 0, 0], ["F", "8h", 0, 0.0481, 0.7636]], "relaxed_in": "r²SCAN", "starting_structure": "a calculated one from the Alexandria database"}, "ground_state": {"method": "r²SCAN", "program": "dft", "energy_above_hull_meV_per_atom": 8, "magnetic_order": "ferromagnetic", "kind_of_order_is_decided_in_this_method": false}, "notes_on_the_results": {"notes": ["Among the atoms of Hg, Vzz lies along 2 different directions.", "At Cs, F1, F2 and F3, a coarser mesh of k-points may change the gradient by up to a quarter, or by 0.04 × 10²¹ V/m² where it is small.", "Where the asymmetry is near 1, Vzz's sign and axis say little.", "The remaining notes are on the crystal's structure and ground state.", "The magnetic order is undecided, since the lowest states are too close to rank with confidence."]}, "run_times": {"this_property": ["r²SCAN single point with electric field gradients (14 atoms, 9×9×9 k-mesh, spin-polarised): 63 s on 16 vCPUs (Intel Xeon).", "r²SCAN single point with electric field gradients on a coarser k-mesh as a check (14 atoms, 288 k-points, spin-polarised): 89 s on 4 vCPUs (Intel Xeon).", "Together these used 23 vCPU-minutes."]}}